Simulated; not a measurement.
{"formula": "AgCuZnSiTe4", "space_group": "I-4", "property": "point defect", "of": {"defect": "F on Te's site"}, "method": {"name": "DD-RSH-CAM supercell at one k-point, with the atoms held where r²SCAN+rVV10 left them after a search in PBEsol, and corrected for its size", "program": "VASP 6.6.1, with our DFT code for the band gap and the permittivities, and pydefect 0.10.1 for the correction", "known_error": "Seventeen donors' levels were 0.19 eV from measured ones on average, but the six deeper than 0.1 eV were 0.4 off and the worst 1.7."}, "notes": ["Those differ slightly, which adds to the error of any difference between the runs, and can by itself fail a check.", "Charges from +1 to −1 were calculated, in a supercell of 48 atoms whose images lie 11.3 Å apart. There, at one mean-value k-point, away from Γ, VASP relaxed eleven defect structures with PBEsol, and then, with r²SCAN+rVV10, the best at each charge that the defect held. A relaxation stops, often at its first step in the second functional, once it is predicted to gain under 4 meV more in the first or 8 meV in the second, and that gain is counted. One that runs out of steps may have up to 50 meV left. The size correction (after Kumagai and Oba) uses a static permittivity of 11.1 to 11.9 by axis, from our DFT code's perturbation theory with r²SCAN. That functional gives this crystal a direct gap of only 0.48 eV, so the permittivity is a rough one, from a coarse k-mesh that avoids the points of high symmetry.", "Only the nearest neighbours are listed, so longer bonds may be left out.", "The remaining notes are on the crystal's structure and ground state.", "The ground state's two gaps alone don't show whether spin–orbit coupling has inverted the bands.", "r²SCAN+rVV10 puts Cu's and Ag's filled d levels too high, so such a compound's gap is typically 0.6 to 1.1 eV too narrow, and can close.", "With spin–orbit coupling a gap in r²SCAN+rVV10 is usually too narrow, unless the bands are inverted, so it needn't be nearer the real one than the gap without."], "caution": "Some of these results are doubtful; see the notes after them.", "values": {"host_band_gap_eV": 1.17, "stable_charges": [1, -1], "transition_levels": [{"charges": "+1/-1", "above_valence_band_eV": 0.92, "below_conduction_band_eV": 0.25}]}, "structure": {"cell": {"a": 6.038, "c": 12.176}, "sites": [["Ag", "2a", 0, 0, 0], ["Cu", "2b", 0, 0, 0.5], ["Zn", "2c", 0, 0.5, 0.25], ["Si", "2d", 0, 0.5, 0.75], ["Te", "8g", 0.228, 0.2461, 0.6266]], "relaxed_in": "r²SCAN+rVV10", "starting_structure": "a calculated one from the Open Quantum Materials Database"}, "ground_state": {"method": "r²SCAN+rVV10", "program": "our DFT code", "energy_above_hull_meV_per_atom": 28, "magnetic_order": "none"}, "notes_on_the_results": {"notes": ["VASP then ran DD-RSH-CAM on three of the defect's structures and on the perfect cell, with the atoms held. Those are the states that were stable in r²SCAN or might become so, and the hybrid hasn't tested any other charge. The valence-band top is the perfect cell's highest level, moved by r²SCAN's step from its k-point to the true top, and the gap of 1.2 eV is DD-RSH-CAM's by our DFT code. These values leave out spin–orbit coupling, which narrows the ground state's gap by 0.17 eV. DD-RSH-CAM's share of exact exchange falls from 100% at short range to 9% at long range, which is the inverse of the crystal's electronic permittivity, and is half way between at 0.4 Å. In our tests DD-RSH-CAM gives Cu₂O its measured gap, but makes those of CuCl, CuBr and CuI 0.5 to 0.8 eV too wide.", "As the Fermi level rises through the gap, the defect's charge goes from +1 to −1. (+1/−1) lies 0.92 eV above the valence-band top and 0.25 eV below the conduction-band bottom. It takes more than one electron at once (negative U), and there the charge 0 lies 0.23 eV higher by a hydrogen-like estimate.", "Counting from the valence-band top, the study from r²SCAN+rVV10's energies, in HSE06's gap of 1.0 eV, has (+1/−1) at 0.73 eV. That puts (+1/−1) 0.25 eV below HSE06's conduction-band bottom.", "At a charge of +1, it has 1 Si at 1.62 Å, where Te had 1 Cu at 2.55 Å, 1 Si at 2.55 Å, 1 Zn at 2.68 Å and 1 Ag at 2.72 Å (of which 1 Ag is now 3.53 Å away, 1 Cu is now 3.69 Å away and 1 Zn is now 3.90 Å away), and lies 1.0 Å off the site. At a charge of −1, it has 1 Zn at 1.94 Å, 1 Cu at 2.29 Å and 1 Ag at 2.46 Å, where Te had 1 Cu at 2.55 Å, 1 Si at 2.55 Å, 1 Zn at 2.68 Å and 1 Ag at 2.72 Å (of which 1 Si is now 3.36 Å away), and lies 1.2 Å off the site, and one Ag atom has moved 1.3 Å towards the defect's site.", "At a charge of +1, DD-RSH-CAM leaves a force of 0.8 eV/Å, net of any in the perfect cell, on an atom, so that state might gain up to some tenths of an eV by relaxing."]}, "run_times": {"this_property": ["Our DFT code, r²SCAN DFPT permittivity and Born charges with their ground state (8 atoms, 200 k-points, further k-points of its own for the field's response): 10 min on 16 vCPUs (Intel Xeon).", "Our DFT code, RPA@r²SCAN dielectric matrix at one q-point with its ground state (8 atoms, 4 k-points, 926 empty bands, 150 eV screening cutoff): 18 s on 16 vCPUs (AMD EPYC).", "Our DFT code, DD-RSH-CAM single point (8 atoms, 75 k-points): 75 s on 16 vCPUs (AMD EPYC).", "Our DFT code, DD-RSH-CAM's screened stand-in single point with band energies (8 atoms, 75 k-points, bands at 2 k-points): 1.7 min on 16 vCPUs (AMD EPYC).", "Our DFT code, r²SCAN single point, 2 runs (8 atoms): 7 s (4×4×4 k-mesh) and 31 s (200 k-points) on 4 vCPUs (Intel Xeon).", "Our DFT code, r²SCAN single point with band energies, 3 runs (8 atoms): from 6 s (5×5×5 k-mesh, bands at 3 k-points) to 46 s (5×5×5 k-mesh, bands at 97 k-points) on 4 vCPUs, summing to 63 s.", "Our DFT code, HSE06 single point with band energies (8 atoms, 75 k-points, bands at 2 k-points): 2.1 min on 16 vCPUs (AMD EPYC).", "Our DFT code, HSE06 single point (8 atoms, 75 k-points): 58 s on 16 vCPUs (AMD EPYC).", "Our DFT code, r²SCAN DFPT permittivity and Born charges with their ground state (8 atoms, 4×4×4 k-mesh): 3.7 min on 16 vCPUs (AMD EPYC).", "Our DFT code, r²SCAN DFPT Γ-point phonons with their ground state (8 atoms, 4×4×4 k-mesh): 13 min on 16 vCPUs (AMD EPYC).", "pydefect, finite-size charge corrections, 12 runs: 2 to 3 s each on 4 vCPUs (AMD EPYC), summing to 26 s.", "Its runs, timed or not, include those on the perfect crystal, and the semilocal search for the defect's structures."]}}